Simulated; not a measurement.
{"formula": "Cr3SBr4Cl3", "space_group": "P3m1", "property": "orbital make-up of the electronic states", "method": {"name": "r²SCAN+U+rVV10 (U = 1 eV on Cr), with Löwdin's projections of the states", "program": "our DFT code", "known_error": "In our tests on eleven compounds of Cr to Ni, VASP's U, which acts on other orbitals than our DFT code's, gave the d states 1 to 9 points more of the valence edge, in one made the lowest empty state another band's, and moved the d states' centre up by up to 0.4 eV and the anion's p down by up to 0.6 in the five where those were compared, while another choice of orbitals often changes a share by 10 to 60% of itself."}, "notes": ["Our DFT code projects the states on free atoms' orbitals, made orthogonal by Löwdin's method, and our own script averages over energy, so counts and shares are approximate.", "A shell's centre is the mean energy of the middle 80% of its filled states, over all its element's atoms, and its marks are the means around their 10% and 90% points. Its count includes its share of the bonds, so a formally empty shell has one too.", "Energies are from the valence-band top, and states are counted down to −17 eV. A shell may have gaps between its marks, so its centre is a mean and needn't be a level. Weight in a distant band can pull a mark far out, and the centre too.", "The U lowers the filled states of the shell that it acts on and raises the empty ones, so these figures depend on its size.", "The shares of the highest filled and the lowest empty state are means over any states that are degenerate with them. Those within 0.3 eV can differ, since a flatter band nearby can outweigh that state.", "The rest of the states lies in shells that aren't named, such as most elements' outer s, or in no orbital, as between the atoms. Most metals' empty p shells aren't projected on, so their neighbours' counts and shares take in part of that weight.", "These states are calculated without spin–orbit coupling, which would split Br 4p.", "The remaining notes are on the crystal's structure and ground state.", "In our tests on five chlorides and bromides, the gap in r²SCAN with a U was up to 1.5 eV too narrow.", "r²SCAN+U+rVV10 can choose the wrong magnetic order, or give one to a crystal that really has none."], "values": {"filled_shells": {"Cr 3d": {"electrons_per_atom": 4.5, "centre_eV": -2.34, "lower_mark_eV": -4.8, "upper_mark_eV": -0.8}, "S 3p": {"electrons_per_atom": 4.5, "centre_eV": -1.98, "lower_mark_eV": -4.0, "upper_mark_eV": -0.5}, "Br 4p": {"electrons_per_atom": 5.3, "centre_eV": -2.35, "lower_mark_eV": -4.3, "upper_mark_eV": -0.5}, "Cl 3p": {"electrons_per_atom": 5.4, "centre_eV": -2.73, "lower_mark_eV": -4.3, "upper_mark_eV": -0.9}}, "shares_within_0.3_eV_of_the_valence_band_top_percent": {"Br 4p": 56, "Cr 3d": 20, "S 3p": 14, "Cl 3p": 7, "the rest": 2}, "shares_within_0.3_eV_of_the_conduction_band_bottom_percent": {"Cr 3d": 60, "Br 4p": 16, "Cl 3p": 10, "S 3p": 9, "the rest": 6}, "shares_of_the_highest_filled_state_percent": {"Br 4p": 30, "S 3p": 29, "Cr 3d": 29, "Cl 3p": 9, "the rest": 3}, "shares_of_the_lowest_empty_state_percent": {"Cr 3d": 64, "Br 4p": 12, "Cl 3p": 9, "S 3p": 8, "the rest": 7}, "other_spins_edge_below_the_valence_band_top_eV": 0.27, "other_spins_edge_above_the_conduction_band_bottom_eV": 1.06, "top_and_bottom_have_opposite_spins": false}, "structure": {"cell": {"a": 7.103, "c": 5.898}, "sites": [["Cr", "3d", 0.1639, 0.8361, 0], ["S", "1a", 0, 0, 0.2093], ["Br", "1b", "1/3", "2/3", 0.7366], ["Br", "3d", 0.8355, 0.1645, 0.7511], ["Cl", "3d", 0.4916, 0.5084, 0.2153]], "relaxed_in": "r²SCAN+U+rVV10 (U = 1 eV on Cr)", "starting_structure": "a calculated one, made by putting other elements into a structure from the Materials Project or the Crystallography Open Database and relaxing it with the learned potential PET-OMat"}, "ground_state": {"method": "r²SCAN+U+rVV10", "program": "our DFT code", "energy_above_hull_meV_per_atom": 30, "magnetic_order": "ferromagnetic"}, "run_times": {"this_property": ["Our DFT code, r²SCAN+U+rVV10 single point with density of states (11 atoms, 80 k-points, 810-point k-mesh for the density of states, spin-polarised): 81 s on 16 vCPUs (Intel Xeon)."]}}